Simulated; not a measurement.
{"formula": "TaSi", "space_group": "Immm", "property": "surface energy and work function", "of": {"face": "(1 1 0)", "termination": "Si, with 2 Ta at 0.67 Å beneath it as cut"}, "method": {"name": "r²SCAN on a slab", "program": "dft", "known_error": "In our r²SCAN tests, work functions were 0.2 eV too low on average and up to 0.7 (37 faces of 16 crystals), and five elements' mean surface energies within 21% of measurement; compounds' are untested."}, "notes": ["The surface stress is rough: in our test on one face of a metal, it went from 0.8 to 1.9 N/m with the mesh and the thickness.", "The slab is bare and stoichiometric. A learned potential (PET-OMat) chose its cut and starting positions, from which r²SCAN relaxed it. A reconstruction may have been missed, and no other thickness was tried.", "The values leave out spin–orbit coupling."], "values": {"surface_energy_J_per_m2": 2.03, "work_function_eV": 4.86, "tensile_surface_stress_averaged_over_directions_N_per_m": 0.7, "outer_atoms_move_out_from_slab_middle_A": {"Si": -0.06}}, "structure": {"cell": {"a": 3.387, "b": 4.967, "c": 7.782}, "sites": [["Ta", "4i", 0, 0, 0.3034], ["Si", "4g", 0, 0.2393, 0]], "relaxed_in": "r²SCAN", "starting_structure": "a calculated one from the Alexandria database", "slab": {"atoms": 24, "thickness_A": 16.8, "surface_cell": {"a": 4.92, "b": 4.92, "gamma": 104.6}}}, "ground_state": {"method": "r²SCAN", "program": "dft", "energy_above_hull_meV_per_atom": 91, "magnetic_order": "none"}, "notes_on_the_results": {"notes": ["The cut breaks 17.1 Ta–Si (2.62 Å), 17.1 Ta–Ta (3.12 to 3.39 Å) and 4.3 Si–Si (2.59 Å) bonds per nm², for the two new faces together."]}, "run_times": {"this_property": ["The learned potential PET-OMat, first guess at the structure, which DFT may not use (4 atoms): 10 s on 4 vCPUs (AMD EPYC).", "The learned potential PET-OMat, screening and relaxations of candidate slabs, 3 runs (at most 112 atoms): from 32 s (1 face) to 76 s (12 faces) on 16 vCPUs, summing to 2.9 min.", "r²SCAN relaxation in a fixed cell, 2 runs (cell with vacuum, 5 steps): 18 s (16 atoms, 121 k-points) and 18 s (20 atoms, 64 k-points) on 16 vCPUs (AMD EPYC).", "r²SCAN single point, 2 runs (cell with vacuum): 18 s (20 atoms, 121 k-points) and 19 s (16 atoms, 256 k-points) on 16 vCPUs (AMD EPYC).", "r²SCAN single point, 4 runs: from 15 s (4 atoms, 2,541 k-points) to 74 s (24 atoms, 121 k-points, cell with vacuum) on 4 vCPUs (Intel Xeon), summing to 2.3 min.", "r²SCAN relaxation in a fixed cell (24 atoms, 64 k-points, cell with vacuum, 6 steps): 77 s on 4 vCPUs (Intel Xeon 6975P-C).", "Together these used 80 vCPU-minutes.", "These runs were for 3 cuts of its faces together."]}}